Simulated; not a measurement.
{"formula": "BaTa2O6", "space_group": "P-31m", "property": "point defect", "of": {"defect": "interstitial Ta"}, "method": {"name": "HSE06 supercell at one k-point, with the atoms held where r²SCAN left them after a search in PBEsol, and corrected for its size", "program": "VASP 6.6.1, with our DFT code for the band gap and the permittivities, and pydefect 0.10.1 for the correction"}, "notes": ["Charges from +5 to −1 were calculated, in a supercell of 72 atoms whose images lie 10.7 Å apart. There, at one mean-value k-point, away from Γ, VASP relaxed 21 defect structures with PBEsol, and then, with r²SCAN, the best at each charge that the defect held. A relaxation stops, often at its first step in the second functional, once it is predicted to gain under 4 meV more in the first or 8 meV in the second, and that gain is counted. One that runs out of steps may have up to 50 meV left. The size correction (after Kumagai and Oba) uses a static permittivity of 9.5 to 18.3 by axis.", "Each charge's spin was chosen at a k-point that splits degenerate levels, and in PBEsol unless another came close there, so a higher one may be the true one. Only its likeliest places were calculated, so a lower one may have been missed. Only the nearest neighbours are listed, so longer bonds may be left out.", "The remaining notes are on the crystal's structure and ground state.", "In a wide-gap oxide of Ti, V, Nb, Ta, Mo or W, the gap in r²SCAN is typically 0 to 15% below the measured edge of absorption, by our tests."], "caution": "Some of these results are doubtful; see the notes after them.", "values": {"host_band_gap_eV": 5.93, "stable_charges": [5, 4, 3, 2, 1, 0, -1], "transition_levels": [{"charges": "+5/+4", "above_valence_band_eV": 3.21, "below_conduction_band_eV": 2.72}, {"charges": "+4/+3", "above_valence_band_eV": 3.49, "below_conduction_band_eV": 2.44}, {"charges": "+3/+2", "above_valence_band_eV": 3.99, "below_conduction_band_eV": 1.94}, {"charges": "+2/+1", "above_valence_band_eV": 4.43, "below_conduction_band_eV": 1.5}, {"charges": "+1/0", "above_valence_band_eV": 4.73, "below_conduction_band_eV": 1.2}, {"charges": "0/-1", "above_valence_band_eV": 4.83, "below_conduction_band_eV": 1.1}]}, "structure": {"cell": {"a": 5.351, "c": 5.679}, "sites": [["Ba", "1a", 0, 0, 0], ["Ta", "2d", "1/3", "2/3", 0.5], ["O", "6k", 0.3953, 0, 0.303]], "relaxed_in": "r²SCAN", "starting_structure": "a calculated one from the Alexandria database"}, "ground_state": {"method": "r²SCAN", "program": "our DFT code", "energy_above_hull_meV_per_atom": 17, "magnetic_order": "none"}, "notes_on_the_results": {"notes": ["VASP then ran HSE06 on seven of the defect's structures and on the perfect cell, with the atoms held. Those are the states that were stable in r²SCAN or might become so, with any other spin that lay lowest in PBEsol but that neither of the two could hold, and the hybrid hasn't tested any other charge. The valence-band top is the perfect cell's highest level, moved by r²SCAN's step from its k-point to the true top, and the gap of 5.9 eV is HSE06's by our DFT code. These values leave out spin–orbit coupling, which narrows the ground state's gap by 0.05 eV.", "As the Fermi level rises through the gap, the defect's charge goes from +5 to +4, then +3, then +2, then +1, then 0, then −1. (+5/+4) lies 3.21 eV above the valence-band top and 2.72 eV below the conduction-band bottom. (+4/+3) lies 3.49 eV above the valence-band top and 2.44 eV below the conduction-band bottom. (+3/+2) lies 3.99 eV above the valence-band top and 1.94 eV below the conduction-band bottom. (+2/+1) lies 4.43 eV above the valence-band top and 1.50 eV below the conduction-band bottom. (+1/0) lies 4.73 eV above the valence-band top and 1.20 eV below the conduction-band bottom. (0/−1) lies 4.83 eV above the valence-band top and 1.10 eV below the conduction-band bottom.", "Counting from the valence-band top, the study from r²SCAN's energies, in the same gap, has (+5/+4) at 3.29 eV; (+4/+3) at 3.45 eV; (+3/+2) at 3.90 eV; (+2/+1) at 4.30 eV; (+1/−1) at 4.86 eV.", "At a charge of +3, it has 6 O at 2.10 Å. At a charge of +2, with one unpaired electron and 80% of the atoms' spin on one Ta, it has 6 O at 2.13 to 2.19 Å. At a charge of +4, with one unpaired electron and 71% of the atoms' spin on one Ta, it has 6 O at 2.07 Å. At a charge of +1, with two unpaired electrons and 74% of the atoms' spin on one Ta, it has 6 O at 2.22 Å. At a charge of +5, it has 6 O at 2.02 Å.", "Where Ta has a partly filled d or f shell, its levels are less sure, since its structures and spins come from semilocal functionals, and a hybrid too can misplace such a shell. At a charge of +5 the correction for the cell's size is 2.9 eV. It takes the charge as a point, and hasn't been tested here at so high a charge, so what rests on that state is less sure than usual.", "The charge 0 is stable by only 0.05 eV, which is within this method's error, so it may not be stable at all. In such a compound of Ta, HSE06's gap may be too wide as well as too narrow, and the levels' depths err with it.", "The remaining notes are on the crystal's structure and ground state.", "The crystal lies 17 meV per atom above another structure of this formula, one built by analogy with a form of BaNb₂O₆, in space group Pbam."], "on_the_method": {"known_error": "This sort of defect wasn't checked systematically, but donors' levels deeper than 0.1 eV were 0.3 eV from measured ones on average, and anion vacancies' 0.5 eV."}}, "run_times": {"this_property": ["Our DFT code, r²SCAN single point (9 atoms, 81 k-points): 4 s on 4 vCPUs (AMD EPYC 9R45).", "Our DFT code, HSE06 single point with band energies (9 atoms, 4×4×4 k-mesh, bands at 5 k-points): 67 s on 16 vCPUs (Intel Xeon).", "Our DFT code, r²SCAN single point with band energies (9 atoms, 180 k-points, bands at 4 k-points): 8 s on 4 vCPUs (Intel Xeon 6975P-C).", "Our DFT code, r²SCAN DFPT Γ-point phonons, permittivity and Born charges with their ground state (9 atoms, 81 k-points, further k-points of its own for the field's response): 13 s on 16 vCPUs (AMD EPYC).", "pydefect, finite-size charge corrections, 30 runs: 2 to 5 s each on 4 vCPUs, summing to 86 s.", "Its runs, timed or not, include those on the perfect crystal, and the semilocal search for the defect's structures."]}}